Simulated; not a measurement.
{"material": "amorphous Si₇₆N₂₄ at 2.386 g/cm³", "family": "covalent amorphous films", "design": {"base": "Si", "second": "N", "second_percent": 24, "third": null, "third_percent": 0, "fourth": null, "fourth_percent": 0, "packing": 94}, "nominal_atomic_percent": {"N": 24.0, "Si": 76.0}, "method": "One cell of this glass, which learned potentials quenched from the melt and DFT then relaxed. One cell's values scatter about the glass's. Springs hindered gas molecules from forming while it was hot, and where there is Si they also hinder any O from bonding to C or H. The density is an input. So fast a quench leaves far more dangling bonds than a real film has, and the composition may really crystallise or unmix. VASP then calculated the cells in r²SCAN+rVV10 at one k-point, without spin. A cell counts as relaxed if no force is over 0.15 eV/Å. A learned potential proposes how the ions follow a strain or a field, and directions in which it slides are pinned. That can leave one cell's modulus a fifth too high. The moduli are Voigt's averages, an upper bound. Neighbours are counted within 0.4 Å of the sum of their covalent radii but not across four-membered rings, and their means are over the atoms other than hydrogen. The mean bond length averages each kind of bond's median, and leaves out bonds to hydrogen. The formation energy is from the elements' crystals and molecules, whose runs had their own cutoff and k-meshes, with no correction. The electrons' responses are plain r²SCAN's. The spectrum is of independent electrons on a finer mesh, with the empty bands raised by HSE06's shift. The index is at 633 nm, from ε∞ in a finite field, with that spectrum's dispersion. A defect's absorption can pull a cell's index below √ε∞.", "check_against_measurements": {"summary": "Against measurements on deposited films, at their measured densities, this method's mean error, and its root-mean-square error in a change, were: Young's modulus 15% high and 31% (9 cases, and 4 with no value); index 31% high and 76% (10 cases, and 7 with no value); dielectric constant κ 4% low and 23% (13 cases, and 1 with no value). Over amorphous materials of all sorts, they were 1% high and 2% for 50 bond lengths, and 1% high and 13% for 53 coordination numbers. The index did no better than predicting no change. No formation energy or thermal conductivity was compared.", "properties": {"Young's modulus": {"bar": "missed, with an error in a change of 31%, against a bar of 22% and 143% for predicting no change", "least_change_taken_as_resolved": "37%"}, "dielectric constant κ": {"bar": "missed, with an error in a change of 23%, against a bar of 15% and 40% for predicting no change", "least_change_taken_as_resolved": "27%"}, "mean bond length": {"bar": "missed, with an error in a change of 2.7% among films, against a bar of 2% and 22% for predicting no change", "least_change_taken_as_resolved": "4%"}, "mean coordination number": {"bar": "missed, with an error in a change of 13% (15% among films), against a bar of 10% and 69% for predicting no change", "least_change_taken_as_resolved": "17%"}}, "failed": {"refractive index": "an error in a change of 76%, against a bar of 3.5% and 18% for predicting no change"}}, "atoms_in_the_cell": {"N": 24, "Si": 76}, "density_g_per_cm3": 2.386, "youngs_modulus_gpa": 130.366, "mean_coordination": 3.72, "mean_bond_length_angstrom": 2.136, "formation_energy_ev_per_atom": -0.228, "pressure_gpa": -1.856, "bulk_modulus_gpa": 79.907, "shear_modulus_gpa": 53.077, "failures": [], "structure_from_the_learned_potential": {"cubic_cell_side_angstrom": 11.98, "positions_angstrom": {"N": [[7.442, 3.809, 0.806], [2.653, 3.206, 5.208], [8.31, 6.709, 3.721], [9.138, 6.25, 1.055], [3.753, 3.713, 7.646], [1.898, 0.454, 5.402], [10.921, 3.011, 9.582], [8.326, 2.254, 10.553], [10.064, 4.425, 4.068], [8.087, 4.94, 5.951], [10.718, 4.077, 6.816], [5.125, 1.897, 5.746], [10.997, 6.918, 2.962], [6.558, 2.042, 8.276], [11.842, 2.241, 5.088], [8.476, 3.994, 8.49], [6.181, 3.749, 10.33], [6.387, 7.104, 5.83], [7.511, 3.969, 3.461], [1.099, 2.715, 7.528], [5.284, 4.527, 5.253], [0.452, 4.757, 4.363], [9.175, 4.98, 10.937], [6.044, 5.024, 7.869]], "Si": [[1.676, 1.17, 11.136], [7.93, 5.353, 0.189], [5.818, 1.092, 0.7], [8.798, 1.484, 6.175], [10.888, 11.568, 9.577], [2.568, 2.747, 8.515], [0.547, 11.257, 5.285], [2.64, 3.345, 10.855], [6.394, 1.238, 6.745], [10.42, 5.754, 11.913], [10.384, 2.253, 1.092], [0.09, 6.201, 8.641], [7.366, 9.47, 11.438], [3.85, 8.848, 9.982], [11.923, 7.471, 10.724], [9.304, 3.586, 9.925], [10.659, 8.589, 6.048], [5.793, 4.175, 3.56], [1.367, 11.089, 0.385], [9.009, 3.799, 6.892], [1.418, 2.103, 5.82], [11.255, 10.577, 1.497], [5.669, 6.189, 0.187], [2.156, 4.573, 4.224], [6.972, 0.867, 2.749], [11.733, 4.202, 1.071], [5.242, 8.455, 11.885], [9.035, 9.483, 1.422], [8.312, 10.93, 3.177], [7.961, 10.167, 7.532], [0.615, 9.603, 6.927], [0.981, 10.767, 8.903], [11.77, 3.707, 8.17], [4.596, 11.0, 9.32], [1.707, 5.044, 0.174], [7.394, 7.877, 4.629], [2.019, 6.855, 4.839], [2.557, 10.641, 2.411], [4.681, 4.585, 10.687], [8.514, 5.057, 4.285], [8.266, 8.582, 9.3], [2.702, 0.425, 9.119], [2.986, 4.388, 2.025], [4.511, 2.567, 2.222], [6.31, 11.589, 10.829], [10.422, 0.452, 2.577], [1.596, 7.431, 7.129], [8.077, 2.941, 2.163], [5.816, 11.033, 7.302], [1.616, 9.306, 10.717], [4.981, 1.248, 4.095], [9.358, 7.271, 2.412], [4.387, 5.161, 8.434], [10.767, 0.867, 4.879], [6.455, 5.418, 6.255], [4.808, 5.824, 2.336], [3.232, 11.737, 4.443], [6.174, 9.627, 3.539], [7.601, 1.099, 9.436], [10.426, 9.224, 9.922], [8.733, 9.684, 5.345], [11.24, 3.839, 5.186], [6.78, 3.715, 8.71], [4.803, 10.172, 5.41], [11.918, 7.792, 4.171], [10.178, 7.592, 8.149], [3.951, 7.557, 3.637], [6.968, 2.77, 11.522], [9.181, 0.101, 8.079], [0.543, 9.87, 3.352], [4.213, 3.357, 6.002], [3.736, 7.379, 7.997], [11.319, 1.67, 10.775], [11.316, 5.208, 3.096], [4.795, 7.874, 5.878], [4.39, 9.247, 2.038]]}}, "structure_relaxed_by_dft": {"cubic_cell_side_angstrom": 11.98, "positions_angstrom": {"N": [[7.827, 3.631, 0.91], [2.643, 3.212, 5.205], [8.259, 6.687, 3.673], [9.19, 6.269, 1.021], [3.76, 3.696, 7.686], [1.798, 0.447, 5.369], [10.999, 3.052, 9.487], [8.462, 2.19, 10.544], [10.039, 4.425, 3.971], [8.104, 4.964, 5.961], [10.726, 4.14, 6.749], [5.062, 1.855, 5.791], [10.962, 6.913, 2.941], [6.58, 2.029, 8.332], [11.815, 2.269, 5.096], [8.527, 3.974, 8.497], [6.333, 3.713, 10.452], [6.368, 7.065, 5.863], [7.48, 3.89, 3.577], [1.113, 2.738, 7.506], [5.29, 4.49, 5.323], [0.438, 4.692, 4.223], [9.225, 4.95, 10.94], [6.076, 4.987, 7.932]], "Si": [[1.8, 1.148, 11.081], [8.027, 5.245, 0.257], [5.864, 1.099, 0.739], [8.745, 1.523, 6.149], [10.941, 11.589, 9.432], [2.565, 2.732, 8.527], [0.406, 11.293, 5.226], [2.694, 3.352, 10.888], [6.368, 1.248, 6.786], [10.444, 5.856, 11.82], [11.32, 2.23, 0.797], [0.091, 6.262, 8.597], [7.272, 9.47, 11.51], [3.83, 8.819, 10.004], [11.878, 7.568, 10.649], [9.382, 3.567, 9.915], [10.603, 8.562, 6.035], [5.779, 4.157, 3.631], [1.221, 11.149, 0.401], [9.025, 3.812, 6.884], [1.394, 2.111, 5.808], [10.959, 10.879, 1.519], [5.738, 6.098, 0.274], [2.151, 4.579, 4.203], [6.859, 0.737, 2.859], [11.91, 4.431, 0.915], [5.192, 8.372, 11.943], [8.942, 9.512, 1.469], [8.034, 10.74, 3.3], [7.936, 10.151, 7.55], [0.552, 9.619, 6.873], [1.028, 10.78, 8.82], [11.807, 3.792, 8.09], [4.625, 10.972, 9.322], [1.962, 5.227, 0.125], [7.321, 7.833, 4.619], [1.928, 6.861, 4.815], [2.436, 10.622, 2.41], [4.781, 4.507, 10.761], [8.497, 5.06, 4.282], [8.224, 8.621, 9.371], [2.764, 0.389, 9.049], [3.064, 4.376, 2.026], [4.536, 2.525, 2.284], [6.305, 11.598, 10.844], [10.212, 1.033, 2.4], [1.601, 7.472, 7.087], [7.998, 2.75, 2.393], [5.81, 11.028, 7.285], [1.578, 9.351, 10.704], [4.862, 1.154, 4.158], [9.334, 7.284, 2.392], [4.42, 5.117, 8.499], [10.684, 0.973, 4.783], [6.461, 5.397, 6.309], [4.842, 5.834, 2.428], [3.131, 11.662, 4.47], [6.016, 9.556, 3.585], [7.662, 1.059, 9.438], [10.358, 9.314, 9.954], [8.658, 9.611, 5.376], [11.22, 3.868, 5.112], [6.841, 3.694, 8.781], [4.679, 10.116, 5.48], [11.844, 7.83, 4.134], [10.168, 7.67, 8.192], [3.858, 7.524, 3.718], [7.17, 2.684, 11.602], [9.191, 0.096, 7.986], [0.332, 9.963, 3.273], [4.19, 3.343, 6.033], [3.722, 7.334, 8.031], [11.516, 1.663, 10.512], [11.305, 5.202, 3.002], [4.762, 7.815, 5.919], [4.267, 9.193, 2.074]]}}, "run_times": ["melt and quenches on learned NEPs in LAMMPS, and an anneal on PET-MAD-S 1.6, 6 runs (100 atoms): 3,884 to 4,768 s each on 4 vCPUs (AMD EPYC).", "r²SCAN+rVV10 relaxation in VASP, 6 runs (100 atoms): 493 to 1,340 s each on 16 vCPUs (AMD EPYC, Intel Xeon).", "r²SCAN response to a field in VASP, with no result: 84 s on 16 vCPUs (AMD EPYC).", "r²SCAN+rVV10 elastic constants in VASP, 6 runs (100 atoms): 921 to 1,435 s each on 16 vCPUs (AMD EPYC, Intel Xeon).", "HSE06 levels in VASP, 4 runs (100 atoms): 130 to 325 s each on 16 vCPUs (AMD EPYC, Intel Xeon).", "r²SCAN optical spectrum in VASP, 4 runs (100 atoms): 517 to 743 s each on 16 vCPUs (AMD EPYC, Intel Xeon).", "r²SCAN response to a field in VASP, 3 runs (100 atoms): 1,839 to 2,850 s each on 16 vCPUs (AMD EPYC).", "r²SCAN+rVV10 force constants in VASP, 3 runs (100 atoms): 681 to 891 s each on 16 vCPUs (AMD EPYC, Intel Xeon).", "r²SCAN response to a field in VASP (again, by damped steps, as the Born charges had missed their sum rule) (100 atoms): 8,568 s on 16 vCPUs (AMD EPYC)."]}